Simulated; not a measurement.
{"formula": "Y2Hf3Zn2", "space_group": "R3m", "property": "relaxed structure and formation energy", "method": {"name": "r²SCAN", "program": "dft", "known_error": "On alloys and other crystals with few anions or none in our tests, it missed measured formation enthalpies by 0.05 eV per atom and volumes by 1.5% on average. Its competing phases and elements may have used any of our builds. Put on one zero, their energies agreed within 0.13 meV per atom in nine of ten, but about one magnetic run in fifty ended in another state."}, "notes": ["A learned potential took the relaxation's first steps, and DFT finished it. No distortion of lower symmetry was looked for, except any that an order of spins or orbitals brings, so the crystal may be unstable against one.", "The values with spin–orbit coupling rest on a further run, with no atom moved. All the others leave it out.", "The hull is built from a list of measured and predicted phases of these elements, in the same method. Most of those were relaxed by a learned potential and then loosely by DFT, which in a few left the potential's cell as it was.", "In our tests the cohesive energies of 22 transition metals missed by 0.4 eV per atom on average, and a compound carries its elements' errors in proportion.", "The states at the Fermi level are averaged over about 0.1 eV.", "A label such as Y1 counts that element's sites, in the structure's order.", "The formation energy is relative to hcp Y (ferromagnetic in r²SCAN, unlike the real metal; the moments lower that metal by about 40 meV per Y atom), hcp Hf and hcp Zn.", "Our list of phases has no other structure of this formula, so none was compared."], "values": {"formation_energy_eV_per_atom": -0.129, "energy_above_hull_meV_per_atom": 91, "cohesive_energy_eV_per_atom": 4.45, "band_gap_eV": 0.0, "states_at_fermi_level_per_eV_per_atom": 0.53, "unenhanced_sommerfeld_coefficient_mJ_per_K2_per_mol_of_atoms": 1.25, "density_g_per_cm3": 8.95, "volume_Å3_per_atom": 22.37, "magnetic_order": "none", "formation_energy_with_spin_orbit_eV_per_atom": -0.128, "band_gap_with_spin_orbit_eV": 0.0, "states_at_fermi_level_with_spin_orbit_per_eV_per_atom": 0.54, "dimensions_of_bonding": 3, "is_polar": true, "nearest_neighbours_Å": {"Hf–Zn": 2.72, "Hf–Hf": 2.86, "Y–Zn": 2.96}, "neighbours": {"Y1": "6 Zn (3 at 2.96 and 3 at 3.03 Å), 4 Hf (1 at 3.39 and 3 at 3.47 Å) and 3 Y at 3.63 Å", "Y2": "4 Zn (1 at 2.99 and 3 at 3.12 Å), 7 Hf (1 at 3.16, 3 at 3.31 and 3 at 3.34 Å) and 3 Y at 3.63 Å", "Hf1": "1 Zn at 2.72 Å, 6 Hf (3 at 2.86 and 3 at 3.24 Å) and 3 Y at 3.31 Å", "Hf2": "4 Zn (1 at 2.96 and 3 at 3.11 Å), 4 Y (1 at 3.16 and 3 at 3.47 Å) and 6 Hf (3 at 3.20 and 3 at 3.24 Å)", "Hf3": "6 Hf (3 at 2.86 and 3 at 3.20 Å), 1 Zn at 2.96 Å and 4 Y (3 at 3.34 and 1 at 3.39 Å)", "Zn1": "4 Hf (1 at 2.72 and 3 at 3.11 Å) and 4 Y (3 at 2.96 and 1 at 2.99 Å)", "Zn2": "2 Hf at 2.96 Å and 6 Y (3 at 3.03 and 3 at 3.12 Å)"}, "shortest_distances_of_other_pairs_Å": {"Zn–Zn": 3.36}, "lowest_mixture_of_other_formulas": [{"formula": "YZn", "space_group": "Pm-3m", "share_of_atoms": 0.571, "formation_energy_eV_per_atom": -0.385, "structure_is_from": "the Materials Project"}, {"formula": "Hf", "share_of_atoms": 0.429}], "energy_above_that_mixture_meV_per_atom": 91}, "structure": {"cell": {"a": 4.958, "c": 22.068}, "sites": [["Y", "3a", 0, 0, 0], ["Y", "3a", 0, 0, 0.4347], ["Hf", "3a", 0, 0, 0.1762], ["Hf", "3a", 0, 0, 0.5779], ["Hf", "3a", 0, 0, 0.8462], ["Zn", "3a", 0, 0, 0.2993], ["Zn", "3a", 0, 0, 0.712]], "relaxed_in": "r²SCAN", "before_relaxation": {"source": "a calculated one from the Open Quantum Materials Database", "space_group": "R3m", "cell": {"a": 4.965, "c": 22.112}, "sites": [["Y", "3a", 0, 0, 0], ["Y", "3a", 0, 0, 0.434], ["Hf", "3a", 0, 0, 0.1745], ["Hf", "3a", 0, 0, 0.5779], ["Hf", "3a", 0, 0, 0.8463], ["Zn", "3a", 0, 0, 0.2985], ["Zn", "3a", 0, 0, 0.7122]]}}, "notes_on_the_results": {"notes": ["No lower state came from starting with parallel or opposed spins."]}, "run_times": {"relaxation_and_ground_state": ["The learned potential PET-MAD, first guess at the structure, which DFT may not use (7 atoms): 12 s on 4 vCPUs (AMD EPYC).", "r²SCAN single point, 11 runs: from 9 s (7 atoms, 196 k-points, light settings) to 50 s (14 atoms, 98 k-points, spin-polarised, light settings) on 4 vCPUs (Intel Xeon), summing to 4.7 min.", "r²SCAN single point (14 atoms, 128 k-points, spin-polarised, light settings): 56 s on 16 vCPUs (Intel Xeon).", "r²SCAN relaxation (7 atoms, 256 k-points, 6 steps): 28 s on 4 vCPUs (Intel Xeon).", "r²SCAN single point with band energies (7 atoms, 320 k-points, bands at 150 k-points): 31 s on 4 vCPUs (Intel Xeon).", "r²SCAN single point with density of states (7 atoms, 196 k-points, 1,568-point k-mesh for the density of states): 27 s on 4 vCPUs (Intel Xeon).", "r²SCAN+SOC single point with density of states (7 atoms, 196 k-points, 1,568-point k-mesh for the density of states): 26 s on 16 vCPUs (AMD EPYC).", "Together these used 47 vCPU-minutes."]}}